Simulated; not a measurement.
{"formula": "Na7Co2O6", "space_group": "C2/c", "property": "relaxed structure and ground state", "method": {"name": "rVV10", "program": "VASP 6.6.1", "in_general": "The crystal is relaxed with density functional theory in VASP, a plane-wave PAW code, using rVV10, a nonlocal van der Waals functional, with spin. DFT starts from a learned potential's guess (PET-MAD or PET-OMat) where that lies near the starting structure, and from the starting structure too where the guess goes far. A few collinear magnetic orders are tried wherever a moment survives, and the relaxation keeps the starting symmetry unless such an order lowers it. All this is at 0 K, for perfectly ordered crystals, without zero-point energy, spin–orbit coupling or a Hubbard U. VASP gives the energies, forces and stresses, and our own optimiser moves the atoms and the cell, with the stress corrected for the finite cutoff.", "caveats": ["This functional's exchange is a GGA's, which makes a magnetic insulator's gap far too narrow, or closes it. In our test rev-vdW-DF2 gave NiCl₂ 1.0 eV, where HSE06 gave 4.2.", "The ground state's runs didn't search the filling of the open d or f shell, so a state of lower energy, perhaps with a gap, may have been missed."]}, "notes": ["This functional's exchange is a GGA's, which makes a magnetic insulator's gap far too narrow, or closes it. In our test rev-vdW-DF2 gave NiCl₂ 1.0 eV, where HSE06 gave 4.2."], "values": {"volume_Å3_per_atom": 14.34, "density_g_per_cm3": 2.89, "formation_energy_eV_per_atom": -1.417, "band_gap_eV": 0.0, "magnetic_order": "antiferromagnetic", "net_spin_moment_μB_per_formula_unit": 0.0, "largest_atomic_spin_moment_μB": 2.34}, "structure": {"cell": {"a": 14.688, "b": 5.742, "c": 10.588, "beta": 105.48}, "sites": [["Na", "4e", 0, 0.074, 0.25], ["Na", "8f", 0.059, 0.3627, 0.6493], ["Na", "8f", 0.1676, 0.4073, 0.4052], ["Na", "8f", 0.2256, 0.0364, 0.8073], ["Co", "8f", 0.1247, 0.113, 0.0381], ["O", "8f", 0.0956, 0.2304, 0.874], ["O", "8f", 0.1204, 0.2709, 0.1887], ["O", "8f", 0.1756, 0.1772, 0.5849]], "relaxed_in": "rVV10", "starting_structure": "a measured one from the Crystallography Open Database", "before_relaxation": {"space_group": "C2/c", "cell": {"a": 14.603, "b": 5.813, "c": 10.586, "beta": 104.97}, "sites": [["Na", "4e", 0, 0.0718, 0.25], ["Na", "8f", 0.0603, 0.3633, 0.6507], ["Na", "8f", 0.167, 0.4054, 0.4053], ["Na", "8f", 0.2239, 0.0334, 0.806], ["Co", "8f", 0.1238, 0.1159, 0.039], ["O", "8f", 0.0958, 0.2322, 0.8764], ["O", "8f", 0.1205, 0.2742, 0.1872], ["O", "8f", 0.1733, 0.1696, 0.5803]]}}, "measured": ["Measured at an unlisted temperature: a = 14.603 Å, b = 5.813 Å, c = 10.586 Å and β = 104.97° (Sofin et al., Solid State Sciences 6, 1163, 2004; COD 1534980). The relaxed volume is 0.9% smaller. In the measured cell, the relaxed fractional coordinates put every atom within 0.07 Å of its measured place."], "notes_on_the_results": {"notes": ["Relaxed Na₇Co₂O₆: space group C2/c, 30 atoms in the primitive cell, 14.34 Å³ per atom, 2.89 g/cm³", "Neighbours: Na1 has 4 O (2 at 2.33 and 2 at 2.40 Å) [NaO₄, with angles of 87, 97, 122 and 125°]. Na2 and Na3 have 4 O at 2.27 to 2.42 Å [NaO₄, with angles of 87 to 130°]. Na4 has 5 O at 2.41 to 2.60 Å [distorted NaO₅ square pyramid]. Co has 3 O (1 at 1.81, 1 at 1.84 and 1 at 1.85 Å) [CoO₃ trigonal plane]. O1, O2 and O3 have 1 Co at 1.81 to 1.85 Å and 5 Na at 2.27 to 2.60 Å. The shortest Na–Na distance is 2.94 Å, Na–Co 2.97 Å and Co–Co 3.77 Å.", "Formation energy: −1.417 eV per atom, from bcc Na (space group Im-3m), ferromagnetic hcp Co (space group P6_3/mmc) and O₂ molecules.", "Magnetism: antiferromagnetic, with no net moment. Spins are opposed in all of the Co–Co pairs at 3.77 Å and in all at 4.27 Å. The spins form alternating (010) layers, 1.3 to 1.6 Å apart. The moments within atomic spheres, whose radii are about 0.4 of each atom's shortest bond and so grow with it, are Co ±2.34, O1 ±0.25, O2 ±0.25, O3 ±0.26 μB.", "This is the lowest state found from ten collinear starts. On the structure relaxed from parallel spins, rougher runs with fewer k-points give the states these energies in meV per Co, by the share of Co–Co pairs that are opposed: this order (all at 3.77 Å, all at 4.27 Å and all at 5.45 Å), −9.1; all at 3.77 Å, none at 4.27 Å and none at 5.45 Å, −7.0; none at 3.77 Å, all at 4.27 Å and all at 5.45 Å, −5.4; all at 3.77 Å, none at 4.27 Å and all at 5.45 Å, −2.6; parallel, 0. With the full k-points, and relaxed only where that promised a gain, this state lies 9.0 meV per Co below parallel spins. Relaxing this order promised next to no gain, so its structure is the one to which the parallel start relaxed. The list leaves out further states, from −0.9 up.", "Band gap (rVV10): none, or under 0.05 eV. Its Fermi level lies less than 0.1 eV above a gap of about 0.5 eV, with 2 electrons between them for every 30 atoms, and less than 0.1 eV below a gap of about 0.3 eV, with 2 holes between them for every 30 atoms. The density of states at the Fermi level, averaged over about 0.1 eV, is 0.64 per eV per atom."]}, "run_times": {"this_calculation": ["The learned potential PET-OMat, first guess at the structure, which DFT may not use (30 atoms): 11 s on 4 vCPUs (AMD EPYC).", "VASP, rVV10 single point, 13 runs: from 3.5 min (30 atoms, 15 k-points, spin-polarised, light settings) to 17 min (60 atoms, 30 k-points, spin-polarised, light settings) on 32 vCPUs, summing to 2.0 h.", "The learned potential PET-OMat, finite-difference Hessian to precondition DFT's relaxation (30 atoms): 9 s on 4 vCPUs (Intel Xeon).", "VASP, rVV10 relaxation (30 atoms, 50 k-points, spin-polarised, 6 steps): 37 min on 32 vCPUs (AMD EPYC).", "VASP, rVV10 single point with band energies (30 atoms, 120 k-points, bands at 88 k-points, spin-polarised): 28 min on 32 vCPUs (AMD EPYC).", "Together these used 98 vCPU-hours."]}}